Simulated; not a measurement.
{"material": "amorphous Zr₀.₆Si₀.₄O₂ on GaN", "family": "amorphous insulators on GaN and silicon carbide", "design": {"channel": "GaN", "host": "Zr", "guest": "Si", "share": 0.4, "nitrogen": 0}, "what": "one cell of amorphous Zr₀.₆Si₀.₄O₂", "formula": "Zr21O70Si14", "method": "Quenched from the melt with the learned potential PET-MAD, which also gave the vibrations, and relaxed with its cell in r²SCAN (our DFT code). The gap with vibrations is from one snapshot, so its difference from the gap at rest is noisy. A gap is at Γ. It passes over one filled level for every 20 anions, and up to as many empty ones that are spread over fewer than ten atoms. The optical permittivity is from r²SCAN in VASP.", "check_against_measurements": {"summary": "Barriers for holes were compared with 18 photoemission values from three groups, mostly of simple oxides on GaN. A change of insulator within one group's values was 0.63 eV off, against 1.03 eV for predicting no change, but among the metal oxides alone it was hardly better than predicting no change. Barriers for electrons failed the same check (1.6 eV off, no better than no change), and oxynitrides, the interface's own dipole and the other properties are unchecked.", "properties": {"barrier for holes": {"bar": "missed, with an error in a change of 0.63 eV, where 0.5 was allowed and predicting no change gives 1.03", "least_change_taken_as_resolved": "0.65 eV"}}, "failed": {"barrier for electrons": "an error in a change of 1.63 eV, against a bar of 0.50 and 1.60 for predicting no change"}}, "caveats": ["The hybrid's gaps of these glasses can miss those of real films by about 2 eV either way. Silica's is 9.9 eV against a measured 8.9 (Afanas'ev and Stesmans, 2000), and MgO's barriers on GaN are 2.3 eV for holes and 0.1 for electrons, against a measured 1.2 and 2.8 (Supardan and colleagues, 2019)."], "caution": "Some of these results are doubtful; see the notes after them.", "quench_ps": 13.8, "partly_crystallised": false, "density_g_cm3": 3.814, "optical_permittivity_zz": 3.302, "gap_ev": {"r2scan": 4.545, "hse06": 5.657, "dielectric_dependent_pbe0": 6.949, "dielectric_dependent_pbe0_with_vibrations": 6.859}, "cations": {"Si": {"anions_around": 4.0, "median_bond_angstrom": 1.621}, "Zr": {"anions_around": 6.048, "median_bond_angstrom": 2.121}}, "largest_force_left_ev_angstrom": 0.057, "structure_from_learned_potential": {"lattice_angstrom": [[11.521, 0.0, 0.0], [0.0, 11.521, 0.0], [0.0, 0.0, 11.521]], "sites_fractional": [["O", 0.741, 0.3808, 0.2642], ["Si", 0.3006, 0.807, 0.3269], ["Zr", 0.9776, 0.8428, 0.3329], ["O", 0.2321, 0.4903, 0.7243], ["Si", 0.38, 0.761, 0.8798], ["Si", 0.8208, 0.2428, 0.4987], ["O", 0.1313, 0.5554, 0.2237], ["O", 0.9685, 0.0454, 0.2073], ["O", 0.1344, 0.9184, 0.0991], ["O", 0.6221, 0.0052, 0.6357], ["O", 0.914, 0.1284, 0.9529], ["O", 0.7534, 0.9894, 0.837], ["O", 0.8232, 0.9158, 0.3549], ["Zr", 0.5551, 0.9754, 0.7952], ["O", 0.8779, 0.7934, 0.8883], ["Zr", 0.4609, 0.2313, 0.7286], ["Si", 0.2425, 0.8339, 0.0783], ["Zr", 0.9926, 0.0295, 0.5941], ["Si", 0.6298, 0.8929, 0.085], ["Si", 0.6171, 0.6539, 0.4224], ["O", 0.7701, 0.9245, 0.104], ["O", 0.0643, 0.6266, 0.7746], ["O", 0.9759, 0.6879, 0.4231], ["O", 0.9437, 0.7817, 0.1817], ["O", 0.2531, 0.4796, 0.4547], ["Si", 0.7239, 0.5187, 0.2408], ["Zr", 0.839, 0.7363, 0.0557], ["O", 0.754, 0.589, 0.9344], ["O", 0.323, 0.8406, 0.1942], ["Zr", 0.6773, 0.42, 0.7994], ["O", 0.3126, 0.2764, 0.6111], ["O", 0.1887, 0.476, 0.027], ["O", 0.9132, 0.9101, 0.6886], ["O", 0.836, 0.6289, 0.6495], ["O", 0.5224, 0.554, 0.4274], ["Zr", 0.9151, 0.5805, 0.8417], ["O", 0.8592, 0.43, 0.7663], ["Zr", 0.1905, 0.3869, 0.8739], ["Zr", 0.389, 0.4939, 0.3398], ["O", 0.0817, 0.3198, 0.7309], ["O", 0.71, 0.8002, 0.7398], ["O", 0.1641, 0.8134, 0.3661], ["O", 0.7034, 0.1692, 0.4844], ["Zr", 0.5854, 0.5819, 0.0075], ["Zr", 0.3395, 0.2045, 0.4471], ["O", 0.39, 0.0638, 0.7587], ["O", 0.4688, 0.8282, 0.7964], ["O", 0.445, 0.6601, 0.9527], ["O", 0.3585, 0.5317, 0.1715], ["Zr", 0.9409, 0.2851, 0.8545], ["O", 0.7356, 0.5884, 0.3694], ["O", 0.048, 0.504, 0.5416], ["O", 0.5773, 0.1516, 0.8437], ["O", 0.0308, 0.0007, 0.43], ["O", 0.4048, 0.8795, 0.3895], ["Zr", 0.9977, 0.496, 0.1191], ["O", 0.6299, 0.5789, 0.735], ["Si", 0.2345, 0.5703, 0.1233], ["Zr", 0.0696, 0.0764, 0.0396], ["O", 0.5951, 0.9968, 0.4042], ["O", 0.9951, 0.4256, 0.9386], ["O", 0.9408, 0.4564, 0.335], ["Zr", 0.8026, 0.0439, 0.2393], ["O", 0.3249, 0.2809, 0.8406], ["O", 0.5696, 0.431, 0.9317], ["O", 0.9029, 0.1784, 0.5929], ["O", 0.4828, 0.1507, 0.5415], ["O", 0.829, 0.5698, 0.1607], ["O", 0.8136, 0.3797, 0.5191], ["O", 0.2659, 0.0783, 0.3575], ["Si", 0.8771, 0.3444, 0.2791], ["Zr", 0.1526, 0.631, 0.4381], ["Zr", 0.1101, 0.1294, 0.3184], ["O", 0.1164, 0.2294, 0.9215], ["O", 0.2781, 0.7019, 0.8049], ["O", 0.5837, 0.9705, 0.9796], ["O", 0.5577, 0.9273, 0.2007], ["O", 0.1555, 0.0119, 0.9001], ["O", 0.9415, 0.3294, 0.1561], ["O", 0.7169, 0.1473, 0.1288], ["O", 0.403, 0.3216, 0.3458], ["O", 0.2135, 0.696, 0.0675], ["O", 0.316, 0.6692, 0.3576], ["Zr", 0.8889, 0.5394, 0.4946], ["Si", 0.6018, 0.0772, 0.5203], ["Si", 0.8207, 0.8758, 0.7887], ["Zr", 0.2245, 0.119, 0.7993], ["O", 0.6502, 0.755, 0.061], ["O", 0.6513, 0.7075, 0.5447], ["O", 0.8804, 0.2245, 0.3612], ["O", 0.138, 0.0776, 0.657], ["O", 0.5899, 0.7621, 0.3395], ["O", 0.1504, 0.1699, 0.1589], ["Si", 0.7025, 0.677, 0.6713], ["Si", 0.1937, 0.6303, 0.7223], ["O", 0.151, 0.2559, 0.4423], ["O", 0.9736, 0.6279, 0.0069], ["Si", 0.5344, 0.8908, 0.335], ["O", 0.5859, 0.3354, 0.6844], ["Zr", 0.1644, 0.3724, 0.5808], ["Zr", 0.7251, 0.1235, 0.9585], ["O", 0.7657, 0.2796, 0.8896], ["O", 0.6013, 0.5425, 0.1814], ["O", 0.1957, 0.6845, 0.5928], ["O", 0.326, 0.8583, 0.9677]]}, "structure_after_r2scan": {"lattice_angstrom": [[11.417, 0.194, 0.459], [0.194, 11.659, 0.074], [0.459, 0.074, 11.239]], "sites_fractional": [["O", 0.7516, 0.3684, 0.2823], ["Si", 0.3031, 0.8108, 0.3201], ["Zr", 0.9899, 0.8639, 0.293], ["O", 0.229, 0.4931, 0.7244], ["Si", 0.373, 0.7641, 0.8639], ["Si", 0.8393, 0.2428, 0.5007], ["O", 0.1435, 0.5526, 0.2325], ["O", 0.931, 0.0232, 0.1843], ["O", 0.1203, 0.9133, 0.1236], ["O", 0.6401, 0.0076, 0.6335], ["O", 0.9093, 0.1332, 0.9422], ["O", 0.7507, 0.9857, 0.8456], ["O", 0.8336, 0.9147, 0.3641], ["Zr", 0.5502, 0.9685, 0.7935], ["O", 0.8631, 0.778, 0.8893], ["Zr", 0.4674, 0.2317, 0.729], ["Si", 0.238, 0.8384, 0.0809], ["Zr", 0.9939, 0.0214, 0.5949], ["Si", 0.6076, 0.8738, 0.084], ["Si", 0.6133, 0.6609, 0.4365], ["O", 0.7492, 0.8995, 0.0947], ["O", 0.0575, 0.6374, 0.766], ["O", 0.9789, 0.683, 0.4145], ["O", 0.9229, 0.7625, 0.1849], ["O", 0.2684, 0.4849, 0.4446], ["Si", 0.7185, 0.5029, 0.2578], ["Zr", 0.818, 0.7199, 0.0643], ["O", 0.7384, 0.5798, 0.9401], ["O", 0.3294, 0.8541, 0.1843], ["Zr", 0.6746, 0.4301, 0.8073], ["O", 0.3285, 0.2831, 0.6083], ["O", 0.1925, 0.485, 0.0268], ["O", 0.9126, 0.8982, 0.6875], ["O", 0.8311, 0.6352, 0.654], ["O", 0.5088, 0.5744, 0.4511], ["Zr", 0.9098, 0.5819, 0.8407], ["O", 0.8624, 0.4337, 0.7647], ["Zr", 0.187, 0.3876, 0.8771], ["Zr", 0.4157, 0.5062, 0.3298], ["O", 0.0948, 0.3092, 0.7284], ["O", 0.6973, 0.8054, 0.751], ["O", 0.1628, 0.8145, 0.3607], ["O", 0.7321, 0.1601, 0.4667], ["Zr", 0.5524, 0.5754, 0.0293], ["Zr", 0.3695, 0.2184, 0.4391], ["O", 0.3906, 0.0671, 0.755], ["O", 0.4565, 0.8317, 0.768], ["O", 0.4451, 0.6709, 0.9405], ["O", 0.378, 0.5386, 0.1462], ["Zr", 0.9419, 0.2909, 0.8513], ["O", 0.7285, 0.5797, 0.3824], ["O", 0.0515, 0.5025, 0.5355], ["O", 0.5727, 0.1429, 0.8486], ["O", 0.0422, 0.0108, 0.4207], ["O", 0.3959, 0.8785, 0.3956], ["Zr", 0.0029, 0.5024, 0.1251], ["O", 0.6191, 0.5833, 0.737], ["Si", 0.2436, 0.5733, 0.1216], ["Zr", 0.0525, 0.0819, 0.0444], ["O", 0.6, 0.9977, 0.4022], ["O", 0.0017, 0.431, 0.9306], ["O", 0.9464, 0.4639, 0.3212], ["Zr", 0.7642, 0.0128, 0.2349], ["O", 0.3227, 0.2781, 0.8421], ["O", 0.5539, 0.4328, 0.9449], ["O", 0.9049, 0.1738, 0.6046], ["O", 0.5077, 0.163, 0.5393], ["O", 0.8142, 0.5562, 0.1611], ["O", 0.8222, 0.3778, 0.5219], ["O", 0.3003, 0.0951, 0.3516], ["Si", 0.894, 0.3434, 0.2809], ["Zr", 0.1533, 0.6318, 0.4254], ["Zr", 0.1357, 0.1392, 0.3363], ["O", 0.11, 0.2315, 0.9295], ["O", 0.2725, 0.6989, 0.8014], ["O", 0.5538, 0.9332, 0.9737], ["O", 0.553, 0.934, 0.2076], ["O", 0.151, 0.0153, 0.9073], ["O", 0.953, 0.3345, 0.1464], ["O", 0.7011, 0.1334, 0.1265], ["O", 0.4353, 0.3358, 0.335], ["O", 0.2136, 0.7018, 0.0792], ["O", 0.3246, 0.6733, 0.3341], ["Zr", 0.8932, 0.5466, 0.493], ["Si", 0.6235, 0.0801, 0.5166], ["Si", 0.8142, 0.8691, 0.7937], ["Zr", 0.2187, 0.1226, 0.7953], ["O", 0.6235, 0.735, 0.0878], ["O", 0.6491, 0.7227, 0.5524], ["O", 0.925, 0.2347, 0.3691], ["O", 0.1348, 0.0674, 0.6584], ["O", 0.5957, 0.768, 0.3457], ["O", 0.135, 0.1613, 0.1673], ["Si", 0.6944, 0.6842, 0.6793], ["Si", 0.1927, 0.6339, 0.7157], ["O", 0.1781, 0.2686, 0.4418], ["O", 0.9664, 0.6246, 0.0066], ["Si", 0.5305, 0.8928, 0.3455], ["O", 0.5934, 0.3379, 0.6971], ["Zr", 0.1805, 0.3839, 0.5774], ["Zr", 0.7202, 0.13, 0.9511], ["O", 0.7598, 0.2858, 0.8901], ["O", 0.588, 0.5216, 0.2146], ["O", 0.2037, 0.6817, 0.5809], ["O", 0.3095, 0.8607, 0.9544]]}, "notes_on_the_results": {"known_limit": "Against 12 measured cases on GaN and SiC, ten of this method's conduction edges were within about 0.8 eV, as often high as low. MgO's was about 3 eV too low, and that of an oxide of Al and Ti 1.5 eV too high. So a change in the barrier for electrons between insulators was no better than predicting none. "}, "run_times": ["r²SCAN and HSE06 on the channel's crystal in our DFT code (4 atoms): 11 s on 16 vCPUs (Intel Xeon).", "melt, quench and vibrations of the glass with PET-MAD, 6 runs (105 atoms): 1,181 to 1,304 s each on 4 vCPUs (Intel Xeon).", "r²SCAN relaxation of the glass in our DFT code, 6 runs (105 atoms): 92 to 478 s each on 16 vCPUs (AMD EPYC, Intel Xeon).", "levels of the glass in our DFT code, once with HSE06 and twice with dielectric-dependent PBE0, 6 runs (105 atoms): 206 to 408 s each on 16 vCPUs (AMD EPYC, Intel Xeon).", "melt and quench of the insulator on the channel with PET-MAD, 10 runs (288 atoms): 1,072 to 1,802 s each on 16 vCPUs (AMD EPYC).", "r²SCAN relaxation of the stack in our DFT code, 10 runs (378 atoms): 328 to 845 s each on 16 vCPUs (AMD EPYC, Intel Xeon)."]}